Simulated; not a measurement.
{"formula": "MnFe2NiN", "space_group": "P4/mmm", "property": "band gap", "method": {"name": "HSE06, without phonons or spin–orbit coupling", "program": "dft", "known_error": "In our tests HSE06 left no gap in two magnets that are measured to have one of about 1 eV or more."}, "notes": ["The calculation keeps the crystal's symmetry, so it could miss a gap that needs orbitals or charges to order, or atoms to pair.", "The remaining notes are on the crystal's structure and ground state.", "r²SCAN can give a metal moments that are too large, or that the real one lacks, and can choose the wrong order."], "values": {"band_gap_eV": 0.0}, "structure": {"cell": {"a": 3.764, "c": 3.919}, "sites": [["Mn", "1a", 0, 0, 0], ["Fe", "2e", 0, 0.5, 0.5], ["Ni", "1c", 0.5, 0.5, 0], ["N", "1b", 0, 0, 0.5]], "relaxed_in": "r²SCAN", "starting_structure": "a calculated one from the Alexandria database"}, "ground_state": {"method": "r²SCAN", "program": "dft", "energy_above_hull_meV_per_atom": 134, "band_gap_eV": 0.0, "magnetic_order": "ferromagnetic"}, "notes_on_the_results": {"notes": ["Neither spin has a gap at the Fermi level in HSE06."]}, "run_times": {"this_property": ["HSE06 single point with band energies, 2 runs (5 atoms, 250 k-points, bands at 9 k-points, spin-polarised): 3.9 to 5.6 min each on 16 vCPUs (AMD EPYC).", "PBEsol+U single point, 4 runs (5 atoms, 54 k-points, spin-polarised): 5 to 21 s each on 4 vCPUs (AMD EPYC), summing to 37 s.", "PBEsol+U search for the lowest filling of the orbitals (5 atoms, 54 k-points, spin-polarised, light settings): 2.3 min on 4 vCPUs (AMD EPYC).", "Together these used 2.7 vCPU-hours."]}}